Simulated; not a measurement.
{"formula": "Ca6AgZn2", "space_group": "Immm", "property": "relaxed structure and formation energy", "method": {"name": "r²SCAN", "program": "dft", "known_error": "On alloys and other crystals with few anions or none in our tests, it missed measured formation enthalpies by 0.05 eV per atom and volumes by 1.5% on average. Its competing phases and elements may have used any of our builds. Put on one zero, their energies agreed within 0.13 meV per atom in nine of ten, but about one magnetic run in fifty ended in another state."}, "notes": ["The hull is built from a list of measured and predicted phases of these elements, in the same method. Most of those were relaxed by a learned potential and then loosely by DFT, which in a few left the potential's cell as it was.", "In our tests the cohesive energies of 22 transition metals missed by 0.4 eV per atom on average, and a compound carries its elements' errors in proportion.", "The states at the Fermi level are averaged over about 0.1 eV.", "A label such as Ca1 counts that element's sites, in the structure's order.", "The formation energy is relative to fcc Ca, fcc Ag and hcp Zn.", "Our list of phases has no other structure of this formula, so none was compared."], "caution": "Some of these results are doubtful; see the notes after them.", "structure": {"cell": {"a": 10.279, "b": 10.105, "c": 10.791}, "sites": [["Ca", "8l", 0, 0.3105, 0.3341], ["Ca", "8m", 0.188, 0, 0.2525], ["Ca", "8n", 0.1752, 0.2697, 0], ["Ag", "2a", 0, 0, 0], ["Ag", "2c", 0.5, 0.5, 0], ["Zn", "4e", 0.3291, 0, 0], ["Zn", "4j", 0.5, 0, 0.3852]], "relaxed_in": "r²SCAN", "before_relaxation": {"source": "a calculated one from the Alexandria database", "space_group": "Immm", "cell": {"a": 10.135, "b": 10.227, "c": 10.807}, "sites": [["Ca", "8l", 0, 0.2967, 0.3264], ["Ca", "8m", 0.1962, 0, 0.2471], ["Ca", "8n", 0.18, 0.2685, 0], ["Ag", "2a", 0, 0, 0], ["Ag", "2c", 0.5, 0.5, 0], ["Zn", "4e", 0.3578, 0, 0], ["Zn", "4j", 0.5, 0, 0.3823]]}}, "values": {"formation_energy_eV_per_atom": -0.153, "energy_above_hull_meV_per_atom": 39, "cohesive_energy_eV_per_atom": 2.19, "band_gap_eV": 0.0, "states_at_fermi_level_per_eV_per_atom": 0.78, "unenhanced_sommerfeld_coefficient_mJ_per_K2_per_mol_of_atoms": 1.83, "density_g_per_cm3": 2.84, "volume_Å3_per_atom": 31.14, "magnetic_order": "ferromagnetic", "kind_of_order_is_decided_in_this_method": false, "net_moment_μB_per_formula_unit": 0.24, "dimensions_of_bonding": 3, "is_polar": false, "nearest_neighbours_Å": {"Zn–Zn": 2.48, "Ca–Zn": 3.04, "Ca–Ag": 3.27}, "neighbours": {"Ca1": "3 Zn (1 at 3.04 and 2 at 3.16 Å), 10 Ca at 3.58 to 4.05 Å and 1 Ag at 3.61 Å", "Ca2": "2 Zn at 3.09 and 3.51 Å, 2 Ag at 3.30 and 3.34 Å and 9 Ca at 3.79 to 3.86 Å", "Ca3": "3 Zn (1 at 3.15 and 2 at 3.19 Å), 2 Ag at 3.27 and 4.07 Å and 9 Ca at 3.60 to 4.05 Å", "Ag1": "8 Ca (4 at 3.27 and 4 at 3.34 Å) and 2 Zn at 3.38 Å", "Ag2": "12 Ca (4 at 3.30, 4 at 3.61 and 4 at 4.07 Å) [distorted icosahedron]", "Zn1": "8 Ca (2 at 3.09, 2 at 3.15 and 4 at 3.16 Å) and 1 Ag at 3.38 Å", "Zn2": "1 Zn at 2.48 Å and 8 Ca (2 at 3.04, 4 at 3.19 and 2 at 3.51 Å)"}, "lowest_mixture_of_other_formulas": [{"formula": "Ca5AgZn2", "space_group": "I4/mcm", "share_of_atoms": 0.444, "formation_energy_eV_per_atom": -0.216, "structure_is_from": "Alexandria"}, {"formula": "Ca2Zn", "space_group": "I4/mmm", "share_of_atoms": 0.333, "formation_energy_eV_per_atom": -0.171, "structure_is_by_analogy": true}, {"formula": "Ca3Ag", "space_group": "Pnma", "share_of_atoms": 0.222, "formation_energy_eV_per_atom": -0.178, "structure_is_by_analogy": true}], "energy_above_that_mixture_meV_per_atom": 39}, "notes_on_the_results": {"notes": ["DFT reaches this structure both by itself and after a learned potential has taken the relaxation's first steps. No distortion of lower symmetry was looked for, except any that an order of spins or orbitals brings, so the crystal may be unstable against one.", "The magnetic order is undecided, since no order with opposed spins was tried. DFT often gives a metal weak moments that the real one lacks, so this one's may not be real."]}, "run_times": {"relaxation_and_ground_state": ["The learned potential PET-MAD, first guess at the structure, which DFT may not use (18 atoms): 12 s on 4 vCPUs (Intel Xeon).", "r²SCAN single point, 3 runs (18 atoms): from 15 s (72 k-points, light settings) to 2.1 min (3×3×3 k-mesh, spin-polarised) on 4 vCPUs, summing to 4.5 min.", "r²SCAN single point, 4 runs (18 atoms): from 18 s (72 k-points, spin-polarised, light settings) to 53 s (192 k-points, spin-polarised) on 16 vCPUs, summing to 2.0 min.", "r²SCAN relaxation, 3 runs (18 atoms): from 33 s (3×3×3 k-mesh, spin-polarised, 6 steps) to 88 s (72 k-points, spin-polarised, 6 steps) on 16 vCPUs, summing to 2.8 min.", "r²SCAN single point with band energies (18 atoms, 192 k-points, bands at 90 k-points, spin-polarised): 78 s on 16 vCPUs (AMD EPYC).", "Together these used 1.9 vCPU-hours."]}}